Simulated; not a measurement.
{"formula": "ErAl2", "space_group": "Fd-3m", "property": "surface energy and work function", "of": {"face": "(1 1 0)", "termination": "half a plane of Al, with ErAl at 1.38 Å beneath it as cut"}, "method": {"name": "r²SCAN on a slab", "program": "our DFT code", "known_error": "In our r²SCAN tests, work functions were 0.2 eV too low on average and up to 0.7 (37 faces of 16 crystals), and five elements' mean surface energies within 21% of measurement; compounds' are untested."}, "notes": ["The surface stress is rough: in our test on one face of a metal, it went from 0.8 to 1.9 N/m with the mesh and the thickness.", "The cut leaves half of one plane on each side, and a face that ends in a whole plane can have very different values.", "The cut breaks 32.7 Er–Al (3.23 Å), 14.0 Al–Al (2.75 Å) and 4.7 Er–Er (3.37 Å) bonds per nm², for the two new faces together.", "The slab is bare and stoichiometric. A learned potential (PET-OMat) chose its cut and starting positions, from which r²SCAN relaxed it. A reconstruction may have been missed, and no other thickness was tried.", "The remaining notes are on the crystal's structure and ground state.", "Er is calculated as trivalent, with its 4f electrons held in the core, so their moment and levels are left out. Its PAW file is pslibrary's, regenerated with an added f projector that was set by agreement with VASP."], "caution": "The crystal's structure or ground state is in some doubt; see the notes after the results.", "structure": {"origin_choice": 2, "cell": {"a": 7.78}, "sites": [["Er", "8a", 0.125, 0.125, 0.125], ["Al", "16d", 0.5, 0.5, 0.5]], "relaxed_in": "r²SCAN", "starting_structure": "a calculated one from the Materials Project", "slab": {"atoms": 30, "thickness_A": 13.8, "surface_cell": {"a": 5.5, "b": 7.78, "gamma": 90.0}}}, "values": {"surface_energy_J_per_m2": 1.48, "work_function_eV": 4.0, "tensile_surface_stress_averaged_over_directions_N_per_m": 0.8, "outer_atoms_move_out_from_slab_middle_A": {"Al": -0.17}}, "ground_state": {"method": "r²SCAN", "program": "our DFT code", "energy_above_hull_meV_per_atom": 0, "magnetic_order_without_4f_moments": "none"}, "notes_on_the_results": {"notes": ["Another cut of this face gives 1.55 J/m², as the mean of its two sides.", "The remaining notes are on the crystal's structure and ground state.", "Learned potentials relaxed some other structures of this formula and put them higher, and DFT didn't calculate them, so one may still be lower."]}, "run_times": {"this_property": ["The learned potential PET-OMat, first guess at the structure, which DFT may not use (6 atoms): 10 s on 4 vCPUs (AMD EPYC).", "The learned potential PET-OMat, screening and relaxations of candidate slabs, 3 runs (at most 112 atoms): from 33 s (1 face) to 1.8 min (7 faces) on 16 vCPUs (AMD EPYC), summing to 3.0 min.", "Our DFT code, r²SCAN relaxation in a fixed cell, 6 runs (cell with vacuum): from 16 s (18 atoms, 49 k-points, 4 steps) to 87 s (36 atoms, 28 k-points, 4 steps) on 16 vCPUs (Intel Xeon), summing to 4.9 min.", "Our DFT code, r²SCAN single point, 8 runs: from 13 s (18 atoms, 100 k-points, cell with vacuum) to 2.0 min (36 atoms, 60 k-points, cell with vacuum) on 16 vCPUs (Intel Xeon), summing to 6.7 min.", "Our DFT code, r²SCAN single point, 3 runs (6 atoms): from 48 s (1,700 k-points) to 77 s (1,680 k-points) on 4 vCPUs (Intel Xeon), summing to 3.0 min.", "Together these used 4.1 vCPU-hours.", "These runs were for 6 cuts of its faces together."]}}